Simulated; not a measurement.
{"formula": "ZnTi(BO3)2", "space_group": "P2_1/c", "property": "point defect", "of": {"defect": "F on O's site", "site": ["O", "4e", 0.0642, 0.6735, 0.904]}, "method": {"name": "r²SCAN supercell at one k-point, searched from several starting structures in PBEsol, corrected for its size, and set against HSE06's band edges", "program": "VASP 6.6.1, with our DFT code for the band edges and the permittivity, and pydefect 0.10.1 for the correction"}, "notes": ["Charges from +1 to −1 were calculated, in a supercell of 120 atoms whose images lie 10.5 Å apart. There, at one mean-value k-point, away from Γ, VASP relaxed nine defect structures with PBEsol, and then, with r²SCAN, the best at each charge that the defect held. A relaxation stops, often at its first step in the second functional, once it is predicted to gain under 4 meV more in the first or 8 meV in the second, and that gain is counted. One that runs out of steps may have up to 50 meV left. The size correction (after Kumagai and Oba) uses a static permittivity of 17 to 26 by axis. Of three sites it is on the one that is lowest at a charge of +1, by 0.01 and 0.08 eV in PBEsol. Its other charges were started only there, and on another site its levels may differ.", "Only the nearest neighbours are listed, so longer bonds may be left out. In such a compound of Ti, HSE06's gap may be too wide as well as too narrow, and the levels' depths err with it. The edges' error also passes into the formation energies of charged states, and of those with a shallow or localised carrier.", "The remaining notes are on the crystal's structure and ground state.", "In a wide-gap oxide of Ti, V, Nb, Ta, Mo or W, the gap in r²SCAN is typically 0 to 15% below the measured edge of absorption, by our tests."], "caution": "Some of these results are doubtful; see the notes after them.", "values": {"host_band_gap_eV": 4.38, "stable_charges": [1, 0], "further_charges_may_be_stable": true, "transition_levels": [{"charges": "+1/0", "above_valence_band_eV": 3.35, "below_conduction_band_eV": 1.03, "kind": "electron localised at the defect"}], "formation_energy_with_fermi_level_at_valence_band_top_eV": {"+1": -2.84, "0": 0.52}, "formation_energy_with_fermi_level_in_mid_gap_eV": -0.64, "growth_for_these_energies": {"favours_the_defect": "most", "chemical_potentials_from_elements_at_0_K_eV": {"F": -4.01, "O": -3.65}, "in_equilibrium_with": ["the phases into which the crystal would decompose, in its place", "elemental Zn", "solid TiO₂ from the Materials Project", "solid Zn₄B₆O₁₃ from the Materials Project", "solid ZnB₄O₇ from the Materials Project", "solid Ti₂O₂F₃ (structure by analogy)"]}, "unpaired_electrons": {"+1": 0, "0": 1}, "capture_of_a_carrier": {"charge_before": 0, "captures": "hole", "zero_phonon_line_eV": 3.35, "relaxation_energy_eV": 0.8, "mean_phonon_energy_meV": 104, "huang_rhys_factor": 7.7, "classical_barrier_to_nonradiative_capture_eV": 2.03, "emission_peak_if_radiative_eV": 2.55, "emission_width_at_300_K_eV": 0.69}}, "structure": {"cell": {"a": 4.433, "b": 5.65, "c": 8.614, "beta": 119.54}, "sites": [["Zn", "2a", 0, 0, 0], ["Ti", "2d", 0.5, 0, 0.5], ["B", "4e", 0.2483, 0.1294, 0.7472], ["O", "4e", 0.0642, 0.6735, 0.904], ["O", "4e", 0.2742, 0.1959, 0.9081], ["O", "4e", 0.4766, 0.5385, 0.7628]], "relaxed_in": "r²SCAN", "starting_structure": "a calculated one from the Open Quantum Materials Database"}, "ground_state": {"method": "r²SCAN", "program": "our DFT code", "energy_above_hull_meV_per_atom": 72, "magnetic_order": "none"}, "notes_on_the_results": {"notes": ["Aligned by the mean electrostatic potential, HSE06's valence-band top lies 0.83 eV below r²SCAN's, and its conduction-band bottom 0.56 eV above r²SCAN's, whose gap is 2.99 eV with the supercell's settings. Unless it is said below, a deep level stays put while those edges move, so its depth changes by that edge's shift.", "At the level (+1/0) the electron is localised on a single Ti (one with 6 O neighbours). Its energy is taken from the orbital that it fills, in the distorted cell with that orbital empty, since r²SCAN would spread it out, and moves with the conduction-band bottom from r²SCAN to HSE06. It isn't known whether the defect can turn negative, since no starting structure put a second electron into the first one's distortion.", "At a charge of +1, it has 1 B at 1.43 Å and 1 Ti at 2.21 Å, where O had 1 B at 1.38 Å and 1 Ti at 1.95 Å. At a charge of 0 the defect has the localised electron. 90% of its orbital is on one Ti. The Ti's 6 bonds to O, of 1.93 to 2.03 Å, lengthen by between 0.04 and 0.09 Å.", "These energies put the crystal 72 meV per atom above its competing phases of other formulas, so it is taken as level with them, which narrows the chemical potentials' range or fixes them.", "At a charge of 0 the defect can capture a hole from the valence-band top, which frees 3.35 eV. The atoms then move, by 1.3 amu^½ Å in mass-weighted distance, and give 0.80 eV to phonons, so the emission peaks at 2.55 eV. Of that relaxation, 0.32 eV is the correction for the cell's size, mostly for the ions' polarisation beyond it. The motion and its forces are only those within the cell. By the forces that set off that motion, the phonons' mean energy is 104 meV, and so the Huang–Rhys factor is 7.7. That makes the band 0.68 eV wide at half its height in the cold, and 0.69 eV at 300 K. The two states' parabolas cross 2.0 eV up, which is the classical barrier to capture without light. Any error in HSE06's gap passes into these energies. Stiff modes rule the phonons' mean energy, so the Huang–Rhys factor is a lower bound. The hole is taken from its band's edge, though by this method it first traps itself in this crystal, by 0.75 eV, which would lower the zero-phonon line by as much. In our tests in GaN, this method's emission peaks were 0.15 to 0.9 eV too low.", "At a charge of −1 the extra electrons spread widely from each of the search's usual starting structures that settled in PBEsol, whose conduction band lies too low. So two distorted starting structures were relaxed again at a k-point where that band lies 0.05 eV higher. None gave a settled structure with those electrons localised in the gap. A DX centre isn't ruled out.", "By this method an electron also traps itself in the perfect crystal, by 0.74 eV, so no more than the rest of its depth binds it to the defect.", "F₂ and O₂ are taken as no richer than at 1000 K and 1 bar, and all else is at 0 K. With the Fermi level less than 2.84 eV above the valence-band top its energy is below zero, so it would form until it had pushed the Fermi level back. No growth is in equilibrium with so unstable a crystal. Its own atoms' chemical potentials are on average 0.07 eV higher than those that are used, and one element's may be many times that, which would shift the formation energies, but not the levels."], "on_the_method": {"known_error": "Twenty donors' levels were 0.15 eV from measured ones on average, but the seven deeper than 0.1 eV were 0.4 off and the worst 1.4; formation energies were 0.5 eV off for Schottky and Frenkel pairs, nearly all in halides, and a like calculation of neutral oxygen vacancies was 0.8 eV off."}}, "run_times": {"this_property": ["Our DFT code, r²SCAN single point (20 atoms, 48 k-points): 5 s on 4 vCPUs (AMD EPYC).", "Our DFT code, HSE06 single point with band energies (20 atoms, 36 k-points, bands at 5 k-points): 2.6 min on 16 vCPUs (Intel Xeon).", "Our DFT code, r²SCAN single point with band energies (20 atoms, 96 k-points, bands at 4 k-points): 15 s on 4 vCPUs (Intel Xeon).", "Our DFT code, r²SCAN DFPT Γ-point phonons, permittivity and Born charges with their ground state (20 atoms, 48 k-points, further k-points of its own for the field's response): 46 s on 16 vCPUs (Intel Xeon).", "pydefect, finite-size charge corrections, 12 runs: 2 to 6 s each on 4 vCPUs (AMD EPYC), summing to 33 s.", "Its runs, timed or not, include those on the perfect crystal, and any on an element, but not those behind its hull of competing phases."]}}